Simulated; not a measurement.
{"formula": "Tl2TeBr2Cl4", "space_group": "I4/m", "property": "band gap", "method": {"name": "HSE06, without phonons or spin–orbit coupling, but for the values that name the coupling", "program": "dft", "known_error": "In our tests on 150 semiconductors to which it gave 1 to 4 eV, HSE06 missed the measured gap by 0.3 eV on average, and was up to about 1 eV too narrow in ionic ones."}, "notes": ["The change that spin–orbit coupling makes to the gap is from HSE06 made self-consistent with it.", "In our tests on five halides of Tl or Pb, HSE06's gap with the coupling was 0.4 to 1.0 eV narrower than the measured one.", "Coordinates of k are in the reciprocal axes of the conventional cell."], "values": {"band_gap_eV": 2.89, "gap_type": "indirect", "valence_top_at": "zone-boundary point k = (0, 0, 1)", "conduction_bottom_at": "zone-boundary point k = (0.5, 0, 0.5)", "least_direct_gap_eV": 3.23, "least_direct_gap_at": "zone-boundary point k = (0.5, 0, 0.5)", "band_gap_with_spin_orbit_eV": 2.78, "least_direct_gap_with_spin_orbit_eV": 3.1}, "structure": {"cell": {"a": 7.033, "c": 10.691}, "sites": [["Tl", "4d", 0, 0.5, 0.25], ["Te", "2a", 0, 0, 0], ["Br", "4e", 0, 0, 0.2544], ["Cl", "8h", 0.1994, 0.3017, 0]], "relaxed_in": "r²SCAN+rVV10", "starting_structure": "a calculated one, made by putting other elements into a structure from the Materials Project or the Crystallography Open Database and relaxing it with the learned potential PET-OMat"}, "ground_state": {"method": "r²SCAN+rVV10", "program": "dft", "energy_above_hull_meV_per_atom": 0, "band_gap_eV": 2.43, "band_gap_with_spin_orbit_eV": 2.33, "magnetic_order": "none"}, "run_times": {"this_property": ["HSE06 single point (9 atoms, 4×4×4 k-mesh): 15 s on 16 vCPUs (Intel Xeon).", "HSE06 single point with band energies (9 atoms, 16 k-points, bands at 1 k-point): 12 s on 16 vCPUs (Intel Xeon).", "HSE06+SOC single point with band energies (9 atoms, 16 k-points, bands at 1 k-point): 48 s on 16 vCPUs (Intel Xeon).", "Together these used 20 vCPU-minutes."]}}